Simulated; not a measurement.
{"formula": "ZnAl2Te3Se", "space_group": "P1", "property": "spin–orbit splittings at the band edges", "method": {"name": "r²SCAN with spin–orbit coupling", "program": "dft", "known_error": "In our tests on 11 semiconductors with no atom heavier than tellurium, r²SCAN's split-off energies were typically 5% under the measured ones (in Carrier and Wei, arXiv:cond-mat/0403409), while its gaps are usually too narrow, and its spin splittings have had only one test against measurement (Sakano et al., arXiv:1205.3005)."}, "notes": ["The bands, and so the gap, were made self-consistent with spin–orbit coupling, with no atom moved.", "Coordinates of k are in the reciprocal axes of the conventional cell.", "The remaining notes are on the crystal's structure and ground state.", "The gap in r²SCAN+rVV10 is typically 20 to 30% too narrow, by our tests.", "With spin–orbit coupling a gap in r²SCAN+rVV10 is usually too narrow, so it needn't be nearer the real one than the gap without."], "structure": {"cell": {"a": 5.896, "b": 5.9, "c": 7.099, "alpha": 114.45, "beta": 113.51, "gamma": 90.85}, "sites": [["Zn", "1a", 0, 0, 0], ["Al", "1a", 0.247, 0.719, 0.4838], ["Al", "1a", 0.4812, 0.4803, 0.0031], ["Te", "1a", 0.0933, 0.5858, 0.7297], ["Te", "1a", 0.6203, 0.1213, 0.7288], ["Te", "1a", 0.8624, 0.8787, 0.2656], ["Se", "1a", 0.3747, 0.3641, 0.2517]], "relaxed_in": "r²SCAN+rVV10", "starting_structure": "a calculated one from the Open Quantum Materials Database"}, "values": {"r²SCAN_gap_without_the_coupling_eV": 2.08, "r²SCAN_gap_with_the_coupling_eV": 1.88, "valence_top_at": "Γ", "conduction_bottom_at": "near k = (0.49, 0.51, −0.49)", "valence_split_off_energy_eV": 0.72, "valence_spin_splitting_meV": 0, "valence_spin_splitting_coefficient_α_eV_Å": 0.09, "conduction_spin_splitting_meV": 5, "conduction_spin_splitting_coefficient_α_eV_Å": 0.28}, "ground_state": {"method": "r²SCAN+rVV10", "program": "dft", "energy_above_hull_meV_per_atom": 13, "magnetic_order": "none"}, "notes_on_the_results": {"notes": ["Without the coupling, the valence edge at Γ has three levels within 255 meV. With it, the second pair of levels there lies 136 meV lower than the first, and the third 809 meV lower. That fits one threefold level which the crystal field has split, with a split-off energy of 716 meV, though the levels' orbitals weren't examined.", "Without the coupling, the conduction edge isn't a threefold level that lies clear of the other bands, so it gets no split-off energy.", "Spins at the valence edge: the band's two branches lie within 1 meV of each other. Near Γ they part by 2αk, with a linear coefficient α of 0.09 eV Å roughly along [0 2 1] and next to nothing across it. The spins keep mostly to one axis, roughly along [3 0 2]. Their component along it makes up 98% of their squared length, with each direction of k weighted by its splitting squared. But the spin–orbit field that splits the branches keeps less to one axis than the spins do, since they follow it more fully along some axes than along others. The field's share, which is the largest α² over the sum of α² along α's three principal axes, is 90%, and counts as the overall share. Rashba's pattern makes up 45% of the spins' squared length, with the same weights.", "Spins at the conduction edge: the band's two branches lie 4.9 meV apart. The edge lies 0.010 Å⁻¹ from the zone-boundary point k = (0.5, 0.5, −0.5), where time reversal makes them meet, and 1.1 meV lower than the band there. Near that point they part by 2αk, with a linear coefficient α of 0.28 eV Å roughly across [2 1 3] and next to nothing along it. The spins circle round the point at right angles to k, in Rashba's pattern. Their component along any one axis makes up at most 56% of their squared length, with each direction of k weighted by its splitting squared. Rashba's pattern makes up 98% of the spins' squared length, with the same weights."]}, "run_times": {"this_property": ["r²SCAN single point (7 atoms, 4×4×4 k-mesh): 17 s on 4 vCPUs (AMD EPYC).", "r²SCAN single point (7 atoms, 240 k-points): 16 s on 16 vCPUs (AMD EPYC).", "r²SCAN single point with band energies (7 atoms, 4×4×4 k-mesh, bands at 196 k-points): 27 s on 16 vCPUs (AMD EPYC).", "r²SCAN single point with band energies (7 atoms, 4×4×4 k-mesh, bands at 44 k-points): 28 s on 4 vCPUs (AMD EPYC).", "r²SCAN+SOC single point with band energies (7 atoms, 4×4×4 k-mesh, with a search for the band edges over many further k-points): 41 s on 16 vCPUs (AMD EPYC).", "Together these used 25 vCPU-minutes."]}}